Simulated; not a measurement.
{"formula": "CoNi3", "space_group": "I4/mmm", "property": "optical response and colour of a metal", "method": {"name": "r²SCAN", "program": "dft", "known_error": "In our tests on 21 metals, its reflectance near 633 nm missed the measured one by 4 percentage points in the median, but by 19 to 28 in copper, TiN and AuAl₂, and in an earlier test by 38 in VN."}, "notes": ["The spectrum is that of independent particles, without local fields or spin–orbit coupling. The free electrons' damping isn't calculated, but taken as 0.1 eV. The transitions between bands are smeared by 0.1 eV, and their lifetimes, which would smooth peaks and dips, are left out.", "A reflectance is a flat surface's at normal incidence, and the colour is that of its mirror reflection in daylight. They and ε are means over polarisations. The film is free-standing and has that mean ε, and the sunlight is AM1.5G. The sphere is far smaller than the wavelength, and a value for a range is a mean over photon energy.", "These are the figures of the magnetic order that is given, and can change much with that order. The plasma energy and colour can be far off if the moments are false.", "The lowest plasmon is taken as the first energy at which ε₁ rises through zero with an ε₂ under 2, or under 5 if that zero is sharp. The strongest peak of energy loss can lie far higher. Over 8 eV ε₁ often grazes zero, so the plasmon can be many eV wide, and another zero could have counted. Its energy hasn't been tested against measurement.", "The remaining notes are on the crystal's structure and ground state.", "r²SCAN puts the magnetic metals Cr, Fe and Co too low in energy beside many of their compounds, so one that has been made can seem unstable, most of all where that element is among its competing phases.", "r²SCAN can give a metal moments that are too large, or that the real one lacks, and can choose the wrong order."], "values": {"unscreened_plasma_energy_of_free_electrons_eV": 6.86, "least_unscreened_plasma_energy_over_polarisations_eV": 6.53, "polarisation_of_plasmon_and_onset": "none, as they are those of the mean ε", "lowest_plasmon_eV": 11.62, "interband_onset_eV": null, "reflectance_percent": {"450 nm": 68, "550 nm": 66, "633 nm": 67, "650 nm": 67}, "permittivity_at_633_nm": {"ε1": -12, "ε2": 26}, "interband_ε2": {"0.5 eV": 59, "0.75 eV": 48, "1 eV": 33, "1.25 eV": 28, "1.5 eV": 29, "2 eV": 25, "3 eV": 13, "5 eV": 3.8}, "plasmonic_quality_−ε1/ε2_at_633_nm": 0.45, "colour_CIELAB": {"L*": 85, "a*": 1, "b*": -1, "C*": 1}, "sunlight_absorbed_by_an_opaque_piece_percent": 28, "daylight_through_a_10_nm_film_percent": 17, "width_of_hyperbolic_range_eV": 0.0, "absorption_of_a_small_sphere_in_water_um2_per_um3": {"400 to 700 nm": 12, "700 to 1350 nm": 3.7}, "mean_interband_ε2_from_800_to_2500_nm": 38}, "structure": {"cell": {"a": 3.467, "c": 7.019}, "sites": [["Co", "2a", 0, 0, 0], ["Ni", "2b", 0, 0, 0.5], ["Ni", "4d", 0, 0.5, 0.25]], "relaxed_in": "r²SCAN", "starting_structure": "a calculated one from the Alexandria database"}, "ground_state": {"method": "r²SCAN", "program": "dft", "energy_above_hull_meV_per_atom": 25, "magnetic_order": "ferromagnetic"}, "notes_on_the_results": {"notes": ["The free electrons' plasma energy is 6.86 eV (7.0 across c and 6.5 along c). The mean ε₁ first rises through zero at 5.93 eV, but with an ε₂ of 4.4 that is too damped to count as a plasmon. With such a loss a zero counts only if its width is under a fifth of its energy, and this one's width is 2.10 eV. The lowest zero that is sharp, or has little loss, is the plasmon at 11.62 eV.", "Up to 8 eV, the mean ε₂ of the transitions between bands has a local peak of 6.9 at 6.5 eV. It is already over 1 at 0.3 eV, the lowest energy that is looked at, so no onset is given. A clear window, in which it stays under 1 just above the plasmon, is looked for only where the plasmon lies under 5 eV.", "Between 0.5 and 5 eV, a small sphere of it in water absorbs with its most prominent peak at 4.92 eV, where its cross-section for each volume is 127 μm² per μm³ and ε is −2.5 + 3.9i. The sphere's plasmon needs ε₁ near −3.5 and a small ε₂.", "From 6.27 eV to 6.37 eV, ε₁ is negative for one polarisation and positive for another, and that is the widest of several such stretches. But to count as hyperbolic it has to be larger in size than ε₂ in both, and no such range is 0.05 eV wide. Within that stretch it comes nearest at 6.30 eV, where ε is −0.22 + 6.7i across c and 0.15 + 6.1i along c.", "The remaining notes are on the crystal's structure and ground state.", "Another structure of this formula, one built by analogy with a form of CoPt₃, in space group R-3m, lies 9 meV per atom below the crystal."]}, "run_times": {"this_property": ["r²SCAN single point with independent-particle optics (4 atoms, 5,488 k-points, 35 empty bands, k·p interpolation between the k-points, spin-polarised): 18 min on 4 vCPUs (AMD EPYC)."]}}